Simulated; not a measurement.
{"formula": "RbIO2F2", "space_group": "Pca2_1", "property": "refractive index and optical absorption", "method": {"name": "r²SCAN by independent particles, moved to HSE06's gap, without excitons, local fields, phonons or spin–orbit coupling", "program": "dft", "known_error": "In our tests on 54 crystals with direct gaps over 1.2 eV, it missed the refractive index measured below the gap by 3% on average, while Abbe numbers were about a quarter too high, and absorption near the edge was often only half the measured."}, "notes": ["If p, d or f levels of I form a band edge, spin–orbit coupling mixes them, which can shrink the spread between polarisations.", "Coordinates of k are in the reciprocal axes of the conventional cell.", "The remaining notes are on the crystal's structure and ground state.", "The gap of a halide in r²SCAN is typically 25 to 35% too narrow, by our tests.", "With spin–orbit coupling a gap in r²SCAN is usually too narrow, so it needn't be nearer the real one than the gap without."], "caution": "Some of these results are doubtful; see the notes after them.", "structure": {"cell": {"a": 8.529, "b": 6.189, "c": 8.615}, "sites": [["Rb", "4a", 0.2096, 0.0343, 0], ["I", "4a", 0.0046, 0.4452, 0.2792], ["O", "4a", 0.034, 0.6335, 0.9747], ["O", "4a", 0.2028, 0.3569, 0.2571], ["F", "4a", 0.0692, 0.852, 0.7052], ["F", "4a", 0.0725, 0.7412, 0.3491]], "relaxed_in": "r²SCAN", "starting_structure": "a calculated one from the Materials Project"}, "values": {"refractive_index_at_long_wavelengths": 1.67, "electronic_permittivity": 2.8, "refractive_index_at_589_nm": 1.7, "refractive_index_at_589_nm_by_polarisation": {"along a": 1.72, "along b": 1.68, "along c": 1.71}, "birefringence_at_long_wavelengths": 0.03, "birefringence_at_589_nm": 0.036, "abbe_number": 35, "onset_of_direct_absorption_at_1_per_μm_eV": 5.7, "onset_above_band_gap_eV": 0.0, "onset_of_direct_absorption_at_10_per_μm_eV": 5.79, "direct_absorption_at_589_nm_per_μm": 0, "efficiency_of_an_ideal_solar_cell_0.5_μm_thick_by_direct_absorption_percent": 0.0}, "ground_state": {"method": "r²SCAN", "program": "dft", "energy_above_hull_meV_per_atom": 0, "magnetic_order": "none"}, "notes_on_the_results": {"notes": ["Every transition is moved up by 0.93 eV, which makes the least direct gap 5.70 eV, as in HSE06. That is also its band gap.", "The transition across r²SCAN's least direct gap, at the zone-boundary point k = (0, 0.5, 0), is allowed: its Kane energy 2|p|²/m is 1.10 eV, as a mean over polarisations (3.3 along a, 0.00 along b and 0.00 along c). Another strong transition lies only 0.13 eV higher, and isn't counted.", "Some polarisation reaches 1 per μm at 5.70 eV, and at 5.82 eV all of them do, a spread of 0.12 eV. By axis, it is first reached at 5.70 eV along a, 5.82 eV along b and 5.72 eV along c.", "Up to 13 eV, the mean ε₂, smoothed, has peaks of 3.1 at 6.7 eV, 2.8 at 8.4 eV, 3.6 at 9.2 eV and 1.4 at 10.8 eV.", "Spin–orbit coupling, which is left out, narrows the least direct gap by 0.22 eV, and may move the onsets by as much.", "The onsets share the error of HSE06's gap. In our tests on crystals other than halides to which it gave 4 to 6 eV, HSE06 missed 14 measured band gaps by 0.4 eV on average, nearly always too narrow, and 28 edges of absorption by as much, either way."]}, "run_times": {"this_property": ["HSE06 single point with band energies (24 atoms, 3×3×3 k-mesh, bands at 8 k-points): 74 s on 16 vCPUs (AMD EPYC).", "r²SCAN single point with independent-particle optics, 2 runs (24 atoms, 54 k-points): 68 s (1 k-point for the optics, 53 empty bands) and 18 min (89 empty bands) on 4 vCPUs (AMD EPYC).", "Together these used 98 vCPU-minutes."]}}